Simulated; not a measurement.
{"conductor": "NiAl (CsCl type)", "boundary": "Σ51 (551)[1-10] symmetric tilt boundary", "disorientation_deg": 16.1, "series": ["The resistance of grain boundaries in NiAl (CsCl type): symmetric tilt about [1-10]", "The resistance of the Σ51 (551)[1-10] symmetric tilt boundary in cubic conductors"], "method": "Landauer transmission at zero bias between two semi-infinite perfect crystals, from plane-wave PAW DFT in our DFT code, in r²SCAN, PBEsol and LAK (the meta-GGA of Lebeda, Aschebrock and Kümmel), all on one structure. The junction's potential comes from a slab of 272 atoms, with about 15 Å or more of each crystal, k-points that span 57 Å or more, Fermi–Dirac occupations at 300 K and no search for lower electronic states. Each crystal's potential comes from a bulk run of its own. The plane waves fade out smoothly around 480 eV in r²SCAN, 360 eV in PBEsol and 570 eV in LAK. The conductance per area, G, is averaged over the electrons' energies at 300 K, with the atoms at rest, and is summed over 297 inequivalent k-points in r²SCAN, which the program refined. With G₁ and G₂ the perfect crystals' ballistic conductances, the specific resistance is 1/G − (1/G₁ + 1/G₂)/2, a formula that takes the arriving electrons' directions to be randomised. 1 fΩ m² is 10⁻¹⁵ Ω m². In r²SCAN, PBEsol and LAK we left out the program's second self-consistent run, at 300 K and on refined k-points.", "structure_found_by": "The clean boundary is flat, ordered and at 0 K. 2,418 trials on interatomic potentials, ranked by the learned potential PET-MAD, proposed its forms, at the crystal's own composition. r²SCAN relaxed the best in a periodic bicrystal, whose boundaries are about 13 Å apart, and this is the lowest that ended soundly, or the simplest that ties with it. It was then set between two perfect crystals at r²SCAN's lattice, which were held at the offset of that bicrystal's grains, and r²SCAN relaxed the 25 Å between them again, in a slab with about 7 Å or more of each.", "tests": "On 15 ordered grain boundaries in 11 conductors, 25 Å of each crystal in the slab changed the resistance by at most 0.5%. Relaxing a region about 10 Å thicker around each of those boundaries changed its resistance by at most 2%. As a second code, SIESTA with TBtrans repeated 200 of our smaller ordered boundaries in PBEsol, on the same structures and by the same formula. Of those, 95 had a guest, and 183 were drawn at random. It gave no result on 2 more. Our DFT code's whole resistance differed from SIESTA's by a median 1.3%, and by at most 20%.", "lab_check": "We found no usable measurement of the resistance of a boundary or fault in such a compound. On elemental metals' clean boundaries this method missed its lab check, as in earlier studies, since real polycrystals resisted up to several times as much.", "doubts": ["Some of these results are doubtful; see the notes after them."], "results": {"r²SCAN": {"specific_resistance_fOhm_m2": 0.467, "conductance_per_fOhm_m2": 0.6993, "perfect_crystal's_ballistic_conductance_per_fOhm_m2": 1.04, "percent_of_channels_reflected": 32.7, "program's_estimate_of_the_k_sum's_error_in_the_conductance_percent": 0.7}, "PBEsol": {"specific_resistance_fOhm_m2": 0.451, "conductance_per_fOhm_m2": 0.7094, "perfect_crystal's_ballistic_conductance_per_fOhm_m2": 1.04, "percent_of_channels_reflected": 32.0, "program's_estimate_of_the_k_sum's_error_in_the_conductance_percent": 0.7}, "LAK": {"specific_resistance_fOhm_m2": 0.487, "conductance_per_fOhm_m2": 0.6888, "perfect_crystal's_ballistic_conductance_per_fOhm_m2": 1.04, "percent_of_channels_reflected": 33.6, "program's_estimate_of_the_k_sum's_error_in_the_conductance_percent": 0.7}}, "range_across_methods_as_percent_of_their_mean": 7.6, "resistivity_that_one_such_boundary_across_a_line_every_10_nm_would_add_uOhm_cm": {"r²SCAN": 4.67, "PBEsol": 4.51, "LAK": 4.87}, "copper_calculated_likewise": {"boundary": "Σ5 (210)[001] symmetric tilt boundary", "specific_resistance_fOhm_m2": {"r²SCAN": 0.142, "PBEsol": 0.14, "LAK": 0.146}, "this_boundary's_over_that": {"r²SCAN": 3.3, "PBEsol": 3.2, "LAK": 3.3}}, "the_boundary": {"about": "In r²SCAN, for the clean boundary in the periodic bicrystal. A bond joins unlike atoms within 3.1 Å. An atom is disturbed if its neighbours lie, as a root mean square, over a tenth of the shortest bond from their places in either grain. The grains are distorted even in their middles, so the bicrystal's two boundaries interact. ", "lattice_constants_A": [2.864, 2.864, 2.864], "energy_J_m2": 1.302, "excess_volume_A3_per_A2": 0.3, "repeat's_area_A2": 58.6, "the_boundary's_plane_is": "no mirror or glide plane", "disturbed_atoms_per_nm2": 39.3, "net_bonds_missing_per_nm2": 10.2, "shortest_distances_A": {"bicrystal": {"Al–Al": 2.48, "Al–Ni": 2.29, "Ni–Ni": 2.31}, "bulk": {"Al–Al": 2.86, "Al–Ni": 2.48, "Ni–Ni": 2.86}}}, "its_electrons": {"method": "r²SCAN", "percent_reflected_at_0.15_eV_below_the_Fermi_level_at_it_and_0.15_eV_above": [33, 33, 32]}, "structure": {"repeat_in_the_plane_A": [[4.05, 0.0, 0.0], [2.025, 14.4613, 0.0]], "lower_crystal": {"fills_the_heights_below_A": 0.343, "vectors_A": [[4.05, 0.0, 0.0], [-2.025, 14.4613, 0.0], [0.0, -2.8355, 0.401]], "atoms_A": [["Ni", 3.037, 15.56, 4.253], ["Al", 3.037, 14.425, 6.458]]}, "atoms_between_A": [["Al", 5.062, 13.58, 0.448], ["Ni", 3.037, 12.165, 0.645], ["Al", 5.062, 10.746, 0.842], ["Ni", 3.037, 9.327, 1.041], ["Al", 5.062, 7.904, 1.236], ["Ni", 3.037, 6.485, 1.452], ["Al", 1.012, 5.066, 1.646], ["Ni", 3.037, 3.649, 1.85], ["Al", 1.012, 2.237, 2.054], ["Ni", 3.037, 0.825, 2.256], ["Al", 3.037, 13.868, 2.453], ["Ni", 5.062, 12.446, 2.651], ["Al", 3.037, 11.025, 2.848], ["Ni", 5.062, 9.607, 3.035], ["Al", 3.037, 8.194, 3.236], ["Ni", 1.012, 6.776, 3.44], ["Al", 3.037, 5.35, 3.645], ["Ni", 1.012, 3.936, 3.863], ["Al", 3.037, 2.528, 4.071], ["Ni", 1.012, 1.111, 4.268], ["Al", 5.062, 14.151, 4.462], ["Ni", 3.037, 12.725, 4.641], ["Al", 5.062, 11.289, 4.854], ["Ni", 3.037, 9.872, 5.048], ["Al", 5.062, 8.469, 5.248], ["Ni", 3.037, 7.059, 5.418], ["Al", 1.012, 5.674, 5.65], ["Ni", 3.037, 4.256, 5.869], ["Al", 1.012, 2.828, 6.088], ["Ni", 3.037, 1.406, 6.284], ["Al", 1.012, -0.044, 6.461], ["Ni", 5.062, 12.987, 6.641], ["Al", 3.037, 11.561, 6.808], ["Ni", 5.062, 10.1, 7.106], ["Al", 3.037, 8.716, 7.246], ["Ni", 5.062, 7.395, 7.507], ["Al", 3.037, 6.021, 7.662], ["Ni", 1.012, 4.637, 7.848], ["Al", 3.037, 3.134, 8.065], ["Ni", 1.012, 1.637, 8.283], ["Al", 3.037, 0.172, 8.452], ["Ni", 3.037, 13.191, 8.641], ["Al", 5.062, 11.806, 8.811], ["Ni", 3.037, 10.367, 8.932], ["Al", 5.062, 9.158, 9.544], ["Ni", 3.037, 7.807, 9.635], ["Al", 1.012, 6.376, 9.735], ["Ni", 3.037, 5.002, 9.808], ["Al", 1.012, 3.468, 9.911], ["Ni", 3.037, 1.821, 10.188], ["Al", 1.012, 0.365, 10.47], ["Ni", 5.062, 13.381, 10.654], ["Al", 3.037, 11.883, 10.682], ["Ni", 5.062, 7.99, 11.775], ["Al", 3.037, 6.566, 11.789], ["Al", 3.037, 9.465, 11.833], ["Al", 3.037, 3.7, 11.806], ["Ni", 1.012, 5.109, 11.803], ["Ni", 1.012, 2.322, 11.904], ["Al", 3.037, 0.593, 12.314], ["Ni", 5.062, 11.318, 12.332], ["Al", 3.037, 12.975, 12.905], ["Ni", 1.012, 0.767, 13.607], ["Ni", 3.037, 2.396, 13.762], ["Al", 1.012, 3.705, 13.814], ["Ni", 3.037, 5.122, 13.825], ["Al", 1.012, 6.542, 13.86], ["Ni", 3.037, 7.958, 13.898], ["Al", 5.062, 9.386, 14.006], ["Ni", 3.037, 10.797, 14.184], ["Al", 5.062, 12.138, 14.71], ["Al", 3.037, 0.493, 15.191], ["Ni", 3.037, 13.463, 15.212], ["Ni", 1.012, 2.074, 15.6], ["Al", 3.037, 3.532, 15.781], ["Ni", 1.012, 4.973, 15.864], ["Al", 3.037, 6.356, 15.934], ["Ni", 5.062, 7.742, 16.061], ["Al", 3.037, 9.113, 16.161], ["Ni", 5.062, 10.425, 16.49], ["Al", 3.037, 11.788, 16.772], ["Ni", 5.062, 13.252, 16.97], ["Al", 1.012, 0.283, 17.242], ["Ni", 3.037, 1.722, 17.43], ["Al", 1.012, 3.216, 17.682], ["Ni", 3.037, 4.691, 17.861], ["Al", 1.012, 6.069, 18.004], ["Ni", 3.037, 7.462, 18.146], ["Al", 5.062, 8.816, 18.333], ["Ni", 3.037, 10.171, 18.555], ["Al", 5.062, 11.596, 18.762], ["Ni", 3.037, 13.011, 18.958], ["Al", 3.037, -0.004, 19.19], ["Ni", 1.012, 1.454, 19.408], ["Al", 3.037, 2.894, 19.615], ["Ni", 1.012, 4.34, 19.827], ["Al", 3.037, 5.754, 20.027], ["Ni", 1.012, 7.152, 20.207], ["Al", 3.037, 8.541, 20.394], ["Ni", 5.062, 9.938, 20.575], ["Al", 3.037, 11.352, 20.777], ["Ni", 5.062, 12.764, 20.983], ["Al", 3.037, 14.19, 21.18], ["Ni", 3.037, 1.159, 21.39], ["Al", 1.012, 2.592, 21.603], ["Ni", 3.037, 4.017, 21.813], ["Al", 1.012, 5.44, 22.019], ["Ni", 3.037, 6.86, 22.22], ["Al", 5.062, 8.268, 22.411], ["Ni", 3.037, 9.679, 22.598], ["Al", 5.062, 11.088, 22.794], ["Ni", 3.037, 12.502, 22.996], ["Al", 5.062, 13.921, 23.191], ["Ni", 1.012, 0.877, 23.394], ["Al", 3.037, 2.3, 23.6], ["Ni", 1.012, 3.723, 23.808], ["Al", 3.037, 5.144, 24.011], ["Ni", 1.012, 6.566, 24.211], ["Al", 3.037, 7.983, 24.414], ["Ni", 5.062, 9.399, 24.61], ["Al", 3.037, 10.812, 24.805], ["Ni", 5.062, 12.229, 25.002]], "upper_crystal": {"fills_the_heights_above_A": 25.107, "vectors_A": [[-4.05, 0.0, 0.0], [2.025, -14.4613, 0.0], [0.0, 2.8355, 0.401]], "atoms_A": [["Ni", 3.037, -1.098, 16.987], ["Al", 3.037, 0.036, 19.192]]}}, "notes_on_the_results": {"doubts": ["The bicrystal in which it was searched was distorted even in its grains' middles, so thicker grains may have another form."]}, "run_times": ["r²SCAN relaxation between two leads, in our DFT code (192 atoms): 208 s on 32 vCPUs (AMD EPYC).", "r²SCAN transmission in our DFT code, in which at least one calculation stopped for want of memory (272 atoms): 495 s on 32 vCPUs (AMD EPYC).", "r²SCAN transmission in our DFT code (272 atoms): 225 s on one H100.", "PBEsol transmission in our DFT code (272 atoms): 2,156 s on 32 vCPUs (AMD EPYC).", "LAK transmission in our DFT code, in which at least one calculation stopped for want of memory (272 atoms): 601 s on 32 vCPUs (AMD EPYC).", "LAK transmission in our DFT code (272 atoms): 303 s on one H100."]}